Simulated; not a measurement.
{"formula": "Mg2Ir4In2B", "space_group": "I4/mmm", "property": "plasma frequency and Fermi velocity", "method": {"name": "r²SCAN", "program": "The DFT code and BoltzTraP2 26.3.1", "known_error": "In our tests on 28 metals, its plasma frequencies missed the measured ones by 13% in the median and were mostly too high, most of all in the magnets Fe and FeSn, at 1.7 and 2.6 times the measured."}, "notes": ["BoltzTraP2 interpolated the bands from 349 irreducible k-points. The sums over the Fermi surface are at 300 K, without spin–orbit coupling. The plasma frequency is Drude's, unscreened. All electrons are taken to have one mean free path λ, which isn't calculated. Correlations that make electrons heavier are left out."], "structure": {"cell": {"a": 5.906, "c": 7.849}, "sites": [["Mg", "4e", 0, 0, 0.2916], ["Ir", "8h", 0.2446, 0.2446, 0], ["In", "4d", 0, 0.5, 0.25], ["B", "2a", 0, 0, 0]], "relaxed_in": "r²SCAN", "starting_structure": "a calculated one from the Alexandria database"}, "values": {"plasma_frequency_eV": 5.44, "rms_fermi_velocity_1e5_m_per_s": 8.36, "resistivity_times_mean_free_path_1e-16_ohm_m2": 14.4, "lowest_plasma_frequency_eV": 4.86, "highest_plasma_frequency_eV": 6.43, "resistivity_times_mean_free_path_along_best_axis_1e-16_ohm_m2": 10.8, "resistivity_times_mean_free_path_along_worst_axis_1e-16_ohm_m2": 17.4}, "ground_state": {"method": "r²SCAN", "program": "dft", "energy_above_hull_meV_per_atom": 39, "magnetic_order": "none"}, "notes_on_the_results": {"notes": ["The plasma frequency is 4.86 eV in the ab plane and 6.43 along c, with a root mean square of 5.44. On their own k-mesh, these sums have 0.25 states per eV and atom at the Fermi level.", "The resistivity times λ is 17.4 × 10⁻¹⁶ Ω m² in the ab plane and 10.8 along c, with a harmonic mean of 14.4."]}, "run_times": {"this_property": ["r²SCAN single point with band energies, 2 runs (9 atoms, 7×7×7 k-mesh): 14 s (bands at 59 k-points) and 49 s (bands at 150 k-points) on 4 vCPUs.", "r²SCAN single point with band energies, 3 runs (9 atoms, 7×7×7 k-mesh): from 10 s to 14 s (both of those: bands at 320 k-points) on 16 vCPUs (AMD EPYC), summing to 34 s.", "BoltzTraP2, band interpolation and Boltzmann transport, 3 runs (9 atoms): from 10 s (4 bands, 59 irreducible k-points) to 12 s (5 bands, 349 irreducible k-points) on 4 vCPUs (Intel Xeon), summing to 34 s.", "Together these used 16 vCPU-minutes."]}}